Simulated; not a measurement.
{"material": "amorphous ZrO₂", "defect": "B in place of Zr", "method": "These results are calculated by density functional theory, in the hybrid HSE06 unless a key names another functional. The film is modelled by 6 periodic cells, with no surface, which were chosen from 12 for a low energy and a wide gap. First the learned potential PET-MAD-S 1.6 quenched them from the melt at about 70 K/ps, with springs to keep hot anions from pairing. r²SCAN then aged each by keeping whichever of over 100 local disturbances lowered it, and r²SCAN+rVV10 relaxed it to zero stress. Plain r²SCAN then relaxed its atoms once more. Each site is a random Zr atom of a cell. The film only relaxes about the defect, and isn't melted or annealed with it, so an impurity that was there during growth may be bonded otherwise. Our plane-wave PAW DFT code relaxed each charge at fixed volume and spin, first in r²SCAN (500 eV) from distorted starts and from the neighbouring charges' structures, and then in HSE06 (450 eV) from the best of those, at Γ. Spin–orbit coupling and zero-point motion are left out. Charged cells have Kumagai and Oba's correction, and vertical levels that of Gake et al., both in our own code, with the film's dielectric constants from perturbation theory in r²SCAN, at Γ in one to three of its cells.", "known_error": "In our tests, mostly on vacancies, H and main-group guests in oxides and nitrides, a site's thermodynamic level in HSE06 moved by 0.05 eV in VASP at the same structures (root mean square), by 0.2 in a cell four times as large, and by 0.2 with 60% more starts, which moved a mean of six sites by 0.1. Most hardly moved, and a few by 1 eV or more. Those starts moved HSE06's vertical levels by 0.4 eV, and formation energies in both HSE06 and r²SCAN by 0.2, apart from two sites in Si₃N₄. Where we compared them, HSE06's gaps of such cells lay from about 1.5 eV under measured ones (SiO₂ and AlN) to about 1 over (Nb₂O₅), so whether a level near an edge is in a real film's gap isn't settled.", "check_against_measurements": "In HSE06, eleven vertical levels in amorphous oxides were 0.9 eV from measured absorption, photoemission and detrapping energies (root mean square), which misses our bar of 0.6, though an absorption also has the attraction that these leave out. The error in a change was 1.2 eV, against 2.1 for predicting none. HSE06's thermodynamic levels in two silicate glasses failed against redox potentials in melts: under 80% of pairs were in order, and changes were worse than predicting none. A melt compensates each charge and these cells don't, and the errors follow the defect's charge, by about 1 eV for each unit.", "definitions": "A level is the Fermi level at which two relaxed charges are equal in energy, whatever barrier lies between them. A vertical level keeps the atoms of its first charge, and has no attraction between electron and hole. Each method's edges are its own highest filled and lowest empty levels of the same cell with nothing added. They can be tail states, and they and the film's own traps can lie on the miscoordinated atoms that a fast quench leaves. U is the level at which a charge gains an electron less that at which it loses one. It is given only at sites where every carrier is on or beside the defect, and the spin on the B changes in both steps with no bond between anions made or broken, so its mean needn't be the difference of the mean levels. A carrier counts as spread if under about half of it lies in a sphere of 15 atoms' volume. So small a cell can't hold a shallow, hydrogen-like state. A state with no unpaired electron is spin-restricted. Each method has its own state of each charge, which is the lowest that it found, except that one with a spread carrier has to be 0.7 eV lower to count, and one with a carrier trapped elsewhere 0.5 eV. Charges that weren't tried can be lower, as the film itself can trap further carriers. A bond is any contact within 0.45 Å of the covalent radii's sum that no third atom bridges at over 80°. Formation energies have the Fermi level at the method's own valence edge, and exchange atoms with α-rhombohedral B and ω-Zr. They leave out what the glass itself gained, where undoing the defect shows a gain. If the B held all the change, its formal valence would be the charge plus 4. An atom's spin or share is that in its Voronoi cell.", "charges_tried": ["0", "−1"], "site": "5 of 6", "place_angstrom": [6.42, 3.89, 6.37], "bonds_of_the_Zr_that_was_there_in_r2scan": "O at 2.05, O at 2.09, O at 2.13, O at 2.15, O at 2.20, O at 2.24, O at 2.32 Å", "the_host_cells_atoms_by_number_of_bonds_in_r2scan": {"O": {"2": 2, "3": 42, "4": 27, "5": 1}, "Zr": {"5": 1, "6": 13, "7": 16, "8": 6}}, "structure_before_relaxing_made_from_the_r2scan_host": {"lattice_angstrom": [[11.204, 0.225, 0.148], [0.222, 10.818, -0.21], [0.147, -0.21, 11.094]], "positions_angstrom": {"O1": [10.89, 10.2, 6.5], "O2": [0.36, 4.47, 8.98], "O3": [2.7, 1.7, 4.26], "O4": [1.97, 10.28, 7.81], "O5": [10.08, 2.82, 10.54], "O6": [5.48, 2.83, 4.78], "O7": [5.04, 0.45, 3.21], "O8": [6.17, 8.89, 4.09], "O9": [1.92, 9.09, 10.5], "O10": [4.14, 3.15, 9.76], "O11": [0.84, 1.11, 2.37], "O12": [7.77, 1.85, 2.73], "O13": [2.63, 1.55, 0.39], "O14": [1.19, 3.8, 0.32], "O15": [4.67, 7.08, 9.78], "O16": [3.24, 2.9, 6.46], "O17": [1.28, 7.68, 4.29], "O18": [2.52, 5.21, 7.84], "O19": [7.47, 0.06, 6.06], "O20": [2.7, 5.44, 1.47], "O21": [10.28, 1.81, 4.56], "O22": [6.87, 7.38, 0.7], "O23": [0.3, 4.13, 6.04], "O24": [10.19, 2.56, 7.76], "O25": [10.8, 9.93, 1.43], "O26": [4.38, 7.54, 1.71], "O27": [7.12, 6.85, 3.22], "O28": [11.03, 7.25, 10.78], "O29": [4.79, 0.23, 5.97], "O30": [9.69, 4.94, 4.52], "O31": [9.7, 10.87, 9.05], "O32": [9.7, 5.46, 0.85], "O33": [10.07, 2.91, 2.05], "O34": [9.14, 7.84, 1.9], "O35": [2.51, 10.11, 5.38], "O36": [2.15, 5.13, 4.26], "O37": [9.0, 8.88, 10.55], "O38": [9.23, 0.97, 0.76], "O39": [6.36, 2.26, 7.9], "O40": [8.51, 8.19, 6.68], "O41": [6.8, 10.05, 9.03], "O42": [8.43, 10.26, 3.4], "O43": [9.81, 7.74, 4.38], "O44": [4.18, 0.34, 8.48], "O45": [7.2, 5.64, 5.64], "O46": [0.42, 6.78, 6.59], "O47": [3.89, 7.79, 4.62], "O48": [4.35, 9.53, 10.66], "O49": [1.83, 1.82, 8.64], "O50": [10.95, 10.18, 3.94], "O51": [1.6, 7.66, 1.62], "O52": [2.91, 10.03, 2.82], "O53": [8.48, 4.42, 7.31], "O54": [7.82, 2.66, 5.45], "O55": [4.72, 5.53, 3.45], "O56": [4.66, 5.13, 5.95], "O57": [5.74, 7.42, 6.9], "O58": [7.32, 7.23, 9.29], "O59": [0.99, 1.46, 6.32], "O60": [2.79, 7.69, 7.61], "O61": [0.53, 0.34, 10.2], "O62": [7.14, 1.96, 10.75], "O63": [0.31, 8.46, 8.47], "O64": [6.81, 9.99, 0.74], "O65": [9.6, 6.25, 8.82], "O66": [7.54, 4.67, 2.09], "O67": [2.15, 6.25, 10.26], "O68": [5.98, 4.94, 8.21], "O69": [3.77, 3.03, 2.38], "O70": [11.19, 6.23, 2.79], "O71": [7.97, 4.44, 10.28], "O72": [5.27, 4.54, 0.44], "Zr73": [3.07, 7.94, 0.08], "Zr74": [6.74, 1.24, 4.27], "Zr75": [5.82, 5.89, 1.76], "Zr76": [6.13, 8.51, 10.31], "Zr77": [9.62, 4.12, 9.04], "Zr78": [8.42, 3.24, 0.89], "Zr79": [3.2, 1.03, 2.34], "Zr80": [0.26, 2.06, 0.53], "Zr81": [7.96, 0.06, 10.62], "Zr82": [11.11, 0.8, 8.26], "Zr83": [11.08, 8.49, 2.81], "Zr84": [0.84, 6.49, 8.65], "Zr85": [8.92, 6.85, 10.73], "Zr86": [10.99, 9.47, 10.43], "Zr87": [6.07, 3.49, 9.68], "Zr88": [9.68, 0.8, 2.75], "Zr89": [4.27, 6.28, 7.85], "Zr90": [3.67, 3.69, 4.51], "Zr91": [6.09, 0.3, 7.6], "Zr92": [0.67, 5.75, 0.69], "Zr93": [7.34, 8.83, 2.36], "Zr94": [0.93, 0.61, 4.47], "Zr95": [1.55, 3.49, 7.53], "Zr96": [9.26, 9.5, 5.44], "Zr97": [7.84, 6.55, 7.5], "Zr98": [3.29, 3.73, 0.51], "Zr99": [2.96, 0.88, 6.88], "Zr100": [2.69, -0.08, 9.9], "Zr101": [9.7, 3.31, 5.79], "Zr102": [1.42, 8.63, 6.53], "Zr103": [9.01, 5.92, 2.86], "Zr104": [5.75, 6.85, 4.9], "Zr105": [2.85, 6.77, 3.14], "Zr106": [4.32, 9.78, 4.24], "Zr107": [0.25, 5.83, 4.84], "B108": [6.42, 3.89, 6.37]}}, "gap_in_hse06_ev": 5.26, "gap_in_r2scan_ev": 4.09, "levels": [{"charges": "0/−1", "above_valence_edge_in_hse06_ev": 1.19, "below_conduction_edge_in_hse06_ev": 4.07, "above_valence_edge_in_r2scan_ev": 0.41, "notes_on_hse06": ["Here a carrier lies mainly on the film's atoms beyond the defect's first neighbours at charge 0, in a trap that the film has anyway or that the defect made."]}], "states_in_hse06": [{"charge": "0", "unpaired_electrons": 1, "carriers": "some trapped elsewhere in the film", "lowest_of_the_charges_tried_at_fermi_levels": "below 1.19 eV", "formation_energy_in_r2scan_ev": 6.58, "bonds_of_the_added_B": "O at 1.35, O at 1.36, O at 1.41 Å", "atoms_with_most_spin": [{"atom": "O56", "spin": 0.9, "from_the_added_atom_angstrom": 3.5, "bonds": "Zr at 2.28, Zr at 2.31, Zr at 2.37 Å"}], "other_minima": [{"uncorrected_energy_over_this_in_hse06_ev": 0.52, "unpaired_electrons": 1}, {"uncorrected_energy_over_this_in_hse06_ev": 0.8, "unpaired_electrons": 1, "carriers": "on or beside the defect"}], "unpaired_electrons_tried_in_either_method": [1], "starts": {"HSE06": 4, "r²SCAN": 13}, "largest_force_ev_per_angstrom": 0.035, "relaxed_positions_of_atoms_that_moved_over_0.15_angstrom": {"O6": [5.48, 2.84, 4.59], "O15": [4.62, 7.27, 9.83], "O18": [2.62, 5.23, 7.97], "O21": [10.35, 1.77, 4.4], "O39": [6.47, 2.04, 8.19], "O40": [8.3, 8.11, 6.58], "O42": [8.51, 10.12, 3.42], "O45": [6.96, 5.33, 5.69], "O48": [4.31, 9.65, 10.84], "O53": [8.54, 4.57, 7.14], "O54": [7.92, 3.04, 5.49], "O56": [4.38, 5.32, 5.93], "O58": [7.28, 7.36, 9.36], "O59": [0.87, 1.4, 6.19], "O62": [7.12, 1.96, 10.9], "O65": [9.42, 6.22, 8.86], "O68": [5.93, 5.13, 8.37], "Zr76": [6.1, 8.6, 10.43], "Zr89": [4.3, 6.36, 7.99], "Zr94": [1.02, 0.53, 4.32], "Zr97": [7.64, 6.55, 7.61], "Zr101": [10.03, 3.16, 5.71], "B108": [7.69, 4.25, 6.06]}}, {"charge": "−1", "unpaired_electrons": 0, "lowest_of_the_charges_tried_at_fermi_levels": "above 1.19 eV", "formation_energy_in_r2scan_ev": 6.99, "correction_included_in_hse06_ev": 0.29, "bonds_of_the_added_B": "O at 1.34, O at 1.36, O at 1.42 Å", "unpaired_electrons_tried_in_either_method": [0], "starts": {"HSE06": 1, "r²SCAN": 7}, "largest_force_ev_per_angstrom": 0.041, "relaxed_positions_of_atoms_that_moved_over_0.15_angstrom": {"O6": [5.5, 2.88, 4.6], "O10": [4.07, 3.33, 9.65], "O12": [7.81, 1.78, 2.86], "O18": [2.45, 5.36, 7.93], "O21": [10.36, 1.77, 4.41], "O30": [9.83, 4.87, 4.52], "O39": [6.49, 2.04, 8.21], "O42": [8.52, 10.11, 3.41], "O45": [7.12, 5.38, 5.61], "O47": [3.95, 7.82, 4.47], "O53": [8.61, 4.6, 7.14], "O54": [7.98, 3.05, 5.51], "O56": [4.38, 5.4, 5.88], "O59": [0.87, 1.46, 6.21], "O60": [3.02, 7.84, 7.38], "O62": [7.11, 1.93, 10.9], "O68": [6.0, 5.12, 8.3], "Zr74": [6.65, 1.38, 4.37], "Zr84": [0.63, 6.47, 8.69], "Zr87": [6.04, 3.55, 9.53], "Zr90": [3.78, 3.78, 4.59], "Zr94": [1.05, 0.56, 4.34], "Zr95": [1.69, 3.59, 7.62], "Zr97": [7.67, 6.56, 7.56], "Zr101": [10.1, 3.15, 5.75], "B108": [7.78, 4.29, 6.04]}}]}